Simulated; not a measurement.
{"step": "Ta(HBr)(NH)Br2* → Ta(NH)Br2* + HBr*", "face": "ε-TaN(10-11)", "about": "Part of a network of reactions for the thermal atomic layer deposition of TaN on itself. The slab was cut from the crystal at rev-vdW-DF2's lattice (a = 5.210, c = 2.913 Å), and is 9.2 Å thick, with its lowest 58% of atoms held and N outermost. In rev-vdW-DF2 it had the lowest surface energy of 12 endings with the film's own formula, of 4 low-index faces that aren't polar, each in its smallest cell. In rev-vdW-DF2's tests of this slab with Cl, CO and an adatom, a finer k-mesh than the energies' moved an energy of adsorption by up to 0.02 eV (0.7%), a wider cell (where the site was the same) by 0.006 eV (0.3%), and more held layers by 0.03 eV (1.1%), where the percentages are of those energies' mean size. Vibrations are taken on a rigid slab, so by the reduced mass the stretch of a bond to one of its N, other than H's, can be a quarter or more too low. The film is taken to be this form of the crystal, though it may grow in another, or be amorphous.", "method": "Plane-wave PAW DFT in our DFT code. rev-vdW-DF2 made the structures and vibrations, from starts that learned potentials proposed, and r²SCAN+rVV10, optB88-vdW and RPBE are single points on those structures. optB88-vdW is close kin to rev-vdW-DF2, so their agreement shows little, and RPBE has no dispersion, so it binds large fragments too weakly. A star marks what is adsorbed. Each fragment is alone in its cell on a clean face, where a film that grows is crowded and rough. Energies are electronic, with no zero-point energy unless they say so. The slab is Ta48N48, with its lowest 56 atoms held, in a cell of 1.12 nm² by 27.5 Å, with a dipole correction. Its k-mesh is 2×2 shifted for structures and 3×3 shifted for energies, which are extrapolated from a Gaussian smearing of 0.2 eV. Each energy had a search for lower electronic states. rev-vdW-DF2's also tested for a magnet, and the other methods have spin only where it found one. Wavenumbers are with the slab held still, so by the reduced mass the stretch of a bond to one of its atoms is too low, by up to about half where that atom is much the lighter. Reactants and products are each at their lowest found, and apart, from runs that aren't among those timed here. Atoms count as bonded within 1.22 times the sum of their covalent radii plus 0.1 Å, and hollows of different stacking aren't told apart.", "search": "The learned potential PET-MAD began 18 scans and 40 guesses with the bonds half made, and refined the lowest, which it also tried at 24 other places. Another learned potential climbed from 32 copies of the lowest tops. DFT tried 3 of the lowest paths, and a lower one may exist. Moves between sites and conformers are taken to be faster than the step. One calculator jumped between all these structures, which is the likely cause of any warning on its trajectory's energy.", "known_errors": ["Against 15 barriers of small molecules on Ru, Rh, Ir and NiAl, derived from measurements (three are those of functionals that match molecular beams, one of them RPBE), the mean absolute error was 0.41 eV (46% of the mean size) in rev-vdW-DF2, 0.50 (55%) in r²SCAN+rVV10, 0.35 (39%) in optB88-vdW and 0.16 (18%) in RPBE. On average rev-vdW-DF2 put the 7 from the gas 0.56 eV (77%) too low, the 5 splittings on the surface 0.29 eV (31%) too low and the 3 recombinations 0.28 eV (22%) too high. In rev-vdW-DF2, 29 differences between them of over 0.2 eV (0.87 on average) were 58% off, and 86% had the right sign. So rev-vdW-DF2 missed our pass mark (0.2 eV and 25%, with differences under 50% off and 85% right in sign). RPBE met it. Trends between faces are barely tested. No measured case had a halogen, a precursor or a large ligand, or was on Mo or a silicide.", "In all 26 whole reactions that were checked against tabulated enthalpies (of metal halides, carbonyls and RuO₄), all four methods put the way from the gaseous precursor to the film too far uphill, by a mean 1.6 to 1.9 eV a molecule (47% to 57% of the mean size). Their spread doesn't show this error, and how it's shared among the steps is unknown.", "A random 162 steps were searched again on PET-MAD alone, about three times as hard and from another seed. In rev-vdW-DF2 its top was over 0.1 eV lower (about 14% of a typical barrier) in 24, and that much higher in 11. Only 10 of the lower ones were converged saddles that lead to the products, and those were at most 0.5 eV lower.", "As a test of the program alone, VASP made r²SCAN+rVV10 single points on the same structures for 1099 steps of smaller fragments without spin. Its barriers differed from our DFT code's by a mean 0.004 eV (0.6% of their mean size), and by at most 0.03."], "outcome": "The top is a saddle that was converged on DFT's forces, with a negative curvature along its mode. DFT relaxations from its two sides gave the structures before and after it. Those could stop at 0.05 eV/Å, so either may be a shelf and no true minimum.", "top_above_the_reactants_eV": {"r²SCAN+rVV10": 0.46, "optB88-vdW": 0.38, "RPBE": 0.53}, "reaction_energy_eV": {"rev-vdW-DF2": -0.6, "r²SCAN+rVV10": -0.61, "optB88-vdW": -0.6, "RPBE": -0.44, "range": "0.17 eV, 30% of their mean size (0.01 eV without RPBE)", "signs": "agree"}, "rates": {"about": "By transition-state theory, at kT/h over the highest in free energy of the top and the two sides, with no tunnelling, diffusion or count of equivalent paths. Where two fragments meet, a constant is per site, and is to be multiplied by both coverages. The adsorbate's atoms vibrate harmonically on a rigid slab, with imaginary modes and those under 50 cm⁻¹ raised to that, which understates the entropy of what is loosely bound.", "°C": [200, 300, 400], "forward": {"rev-vdW-DF2_zero_point_change_to_the_top_eV": 0.0, "rev-vdW-DF2_prefactor_over_the_top_at_300_°C_per_s": "2.7e+12", "log10_rate_constant_per_s": {"rev-vdW-DF2": [8.7, 9.4, 9.9], "r²SCAN+rVV10": [7.6, 8.5, 9.1], "optB88-vdW": [8.4, 9.1, 9.6], "RPBE": [6.8, 7.8, 8.5], "range": [1.9, 1.6, 1.4], "range_without_RPBE": [1.1, 0.9, 0.8]}}, "backward": {"rev-vdW-DF2_zero_point_change_to_the_top_eV": 0.01, "rev-vdW-DF2_prefactor_over_the_top_at_300_°C_per_s": "3.6e+12", "log10_rate_constant_per_s": {"rev-vdW-DF2": [2.3, 4.2, 5.4], "r²SCAN+rVV10": [1.0, 3.1, 4.5], "optB88-vdW": [2.0, 3.9, 5.2], "RPBE": [2.2, 4.0, 5.3], "range": [1.3, 1.1, 0.9], "range_without_RPBE": [1.3, 1.1, 0.9]}}}, "in_rev-vdW-DF2": {"apart": {"Ta(HBr)(NH)Br2*": "Ta to 1 N and 4 Ta; Br to 1 Ta; N to 2 Ta", "Ta(NH)Br2*": "Ta to 1 N and 4 Ta; Br to 1 Ta; N to 2 Ta", "HBr*": "Br to 1 Ta"}, "along_the_path": {"before": {"eV_against_the_top_on_the_structures_mesh": -0.25, "parting_Ta1–Br2_Å": 2.88, "bonded": "Ta to 2 N and 4 Ta; Br to 1 Ta (×2); N to 2 Ta"}, "top": {"eV_against_the_top_on_the_structures_mesh": 0.0, "parting_Ta1–Br2_Å": 3.79, "bonded": "Ta to 2 N and 4 Ta; Br to 1 Ta (×2); N to 2 Ta"}, "after": {"eV_against_the_top_on_the_structures_mesh": -0.51, "parting_Ta1–Br2_Å": 4.4, "bonded": "Ta to 2 N and 4 Ta; Br to 1 Ta (×3); N to 2 Ta"}}, "at_the_top": {"bonds_to_the_slab_Å": {"Ta1–N(s)": [2.02, 2.06], "Ta1–Ta(s)": [2.68, 3.19, 3.22, 3.25], "Br4–Ta(s)": [2.79], "Br5–Ta(s)": [2.92], "N6–Ta(s)": [2.15, 2.36]}, "own_bonds_Å": {"Br2–H3": 1.45, "Ta1–Br4": 2.8, "Ta1–Br5": 2.63, "Ta1–N6": 2.07, "N6–H7": 1.02}, "bader_charge_e": -0.46, "bader_charges_e": {"Ta1": 1.85, "Br2": -0.17, "H3": 0.15, "Br4": -0.62, "Br5": -0.6, "N6": -1.44, "H7": 0.37}, "work_function_eV": {"clean": 4.28, "with_it": 4.12}, "d_band_centre_of_the_bonded_atoms_when_clean_eV": 0.92, "largest_move_of_a_slab_atom_Å": 0.28, "wavenumbers_cm-1": "29i 31 38 44 66 76 85 108 125 142 172 204 237 287 293 466 530 684 736 2346 3397", "structure_Å": "Ta1 0.00 0.00 0.99; Br2 -1.84 -2.25 3.42; H3 -2.55 -1.05 3.04; Br4 -2.34 1.19 1.95; Br5 1.33 2.04 1.96; N6 1.63 -1.28 0.89; H7 2.01 -1.78 1.70; Ta(s) -1.32 -0.07 -1.35; Ta(s) 0.62 2.56 -0.82; Ta(s) 0.65 -2.67 -0.75; N(s) 0.76 0.50 -0.86; Ta(s) 2.86 -0.18 -0.48; N(s) -1.01 -1.56 0.20; Ta(s) -2.49 2.52 -0.49"}}, "run_times": ["a search for a fragment's poses with the learned potential PET-MAD (103 atoms): 747 s on 16 vCPUs (Intel Xeon).", "a search for a step's saddles with the learned potential PET-MAD (103 atoms): 904 s on 16 vCPUs (Intel Xeon).", "rev-vdW-DF2 search for a saddle and its ends in our DFT code, with the learned potential PET-MAD choosing the steps, 2 runs (103 atoms): 767 to 1,305 s each on 16 vCPUs (AMD EPYC, Intel Xeon).", "rev-vdW-DF2 relaxation of a slab in our DFT code (96 atoms): 72 s on 16 vCPUs (AMD EPYC).", "rev-vdW-DF2 single point on a slab in our DFT code, with a search for lower electronic states, 3 runs (96 to 103 atoms): 88 to 990 s each on 16 vCPUs (AMD EPYC, Intel Xeon).", "r²SCAN+rVV10 single point on a slab in our DFT code, with a search for lower electronic states, 2 runs (96 to 103 atoms): 280 to 666 s each on 16 vCPUs (AMD EPYC, Intel Xeon).", "optB88-vdW single point on a slab in our DFT code, with a search for lower electronic states, 2 runs (96 to 103 atoms): 116 to 127 s each on 16 vCPUs (AMD EPYC, Intel Xeon).", "RPBE single point on a slab in our DFT code, with a search for lower electronic states, 2 runs (96 to 103 atoms): 103 to 194 s each on 16 vCPUs (Intel Xeon).", "searches for saddles and their ends with a learned potential, and not DFT (103 atoms): 40 s on one shared H100.", "rev-vdW-DF2 force constants of an adsorbate by finite differences in our DFT code, 2 runs (103 atoms): 695 to 821 s each on 16 vCPUs (Intel Xeon)."]}